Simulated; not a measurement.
{"formula": "La8Y2In", "space_group": "C2/m", "property": "electric field gradients and quadrupole couplings", "method": {"name": "r²SCAN", "program": "dft", "known_error": "These runs use the DFT code's usual PAW data, as the ground state did."}, "notes": ["The gradients are for atoms at rest. Vzz is the tensor's principal value of largest size. A coupling is the size of eQVzz/h, for the isotope's tabulated quadrupole moment Q (Stone, IAEA, INDC(NDS)-0833, 2021). A site's number counts its element's sites in the structure's order.", "Spin–orbit coupling is left out, which can move the gradients at and beside In. In our tests it moved some heavy elements' by next to nothing, and Bi's in Bi₂Se₃ by over half.", "The gradients are those of the magnetic state, whose order, uneven filling of the orbitals or slight distortion can give a site a gradient or an asymmetry that the structure's symmetry forbids. Where it makes a site's atoms differ, the largest is given. An NQR line leaves out the hyperfine field of that order, which would split it.", "The remaining notes are on the crystal's structure and ground state.", "r²SCAN can give a metal moments that are too large, or that the real one lacks, and can choose the wrong order."], "caution": "Some of these results are doubtful; see the notes after them.", "structure": {"cell": {"a": 18.799, "b": 5.147, "c": 8.368, "beta": 106.46}, "sites": [["La", "4i", 0.0912, 0, 0.4468], ["La", "4i", 0.1759, 0, 0.9126], ["La", "4i", 0.3621, 0, 0.8173], ["La", "4i", 0.455, 0, 0.268], ["Y", "4i", 0.2738, 0, 0.3664], ["In", "2a", 0, 0, 0]], "relaxed_in": "r²SCAN", "starting_structure": "a calculated one from the Alexandria database"}, "values": {"sites": {"La1": {"Vzz_1e21_V_per_m2": -4.95, "asymmetry": 0.56, "isotope": "139La", "quadrupole_coupling_size_MHz": 24.6, "highest_NQR_line_MHz": 5.11}, "La2": {"Vzz_1e21_V_per_m2": -6.71, "asymmetry": 0.14, "isotope": "139La", "quadrupole_coupling_size_MHz": 33.4, "highest_NQR_line_MHz": 7.14}, "La3": {"Vzz_1e21_V_per_m2": 6.91, "asymmetry": 0.41, "isotope": "139La", "quadrupole_coupling_size_MHz": 34.4, "highest_NQR_line_MHz": 7.24}, "La4": {"Vzz_1e21_V_per_m2": 7.78, "asymmetry": 0.74, "isotope": "139La", "quadrupole_coupling_size_MHz": 38.8, "highest_NQR_line_MHz": 7.83}, "Y": {"Vzz_1e21_V_per_m2": 3.38, "asymmetry": 0.65}, "In": {"Vzz_1e21_V_per_m2": 1.39, "asymmetry": 0.33, "Vzz_axis": "at 73° to its shortest bond (to La)", "isotope": "115In", "quadrupole_coupling_size_MHz": 25.9, "highest_NQR_line_MHz": 4.27}}}, "ground_state": {"method": "r²SCAN", "program": "dft", "energy_above_hull_meV_per_atom": null, "magnetic_order": "antiferromagnetic"}, "notes_on_the_results": {"notes": ["At La1, La2, La3, La4 and Y, a coarser mesh of k-points may change the gradient by up to a quarter, or by 0.04 × 10²¹ V/m² where it is small.", "The remaining notes are on the crystal's structure and ground state.", "We don't give the energy above the hull, which is in doubt."]}, "run_times": {"this_property": ["r²SCAN single point with electric field gradients (22 atoms, 300 k-points, spin-polarised): 8.4 min on 16 vCPUs (Intel Xeon).", "r²SCAN single point with electric field gradients on a coarser k-mesh as a check (22 atoms, 120 k-points, spin-polarised): 10 min on 16 vCPUs (Intel Xeon).", "Together these used 5.0 vCPU-hours."]}}